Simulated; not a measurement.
{"formula": "Pd2P", "space_group": "Pnma", "property": "relaxed structure and formation energy", "method": {"name": "r²SCAN", "program": "dft", "known_error": "On compounds other than oxides and halides in our tests, it missed measured formation enthalpies by 0.06 eV per atom and volumes by 1.6% on average. Its competing phases and elements may have used any of our builds. Put on one zero, their energies agreed within 0.13 meV per atom in nine of ten, but about one magnetic run in fifty ended in another state."}, "notes": ["A learned potential took the relaxation's first steps, and DFT finished it. No distortion of lower symmetry was looked for, except any that an order of spins or orbitals brings, so the crystal may be unstable against one.", "The hull is built from a list of measured and predicted phases of these elements, in the same method. Most of those were relaxed by a learned potential and then loosely by DFT, which in a few left the potential's cell as it was.", "In our tests the cohesive energies of 22 transition metals missed by 0.4 eV per atom on average, and a compound carries its elements' errors in proportion.", "The states at the Fermi level are averaged over about 0.1 eV.", "A label such as Pd1 counts that element's sites, in the structure's order.", "The formation energy is relative to fcc Pd (ferromagnetic in r²SCAN, unlike the real metal; the moments lower that metal by about 10 meV per Pd atom) and black P (measured enthalpies usually start from red P or else from white P, which lies higher)."], "values": {"formation_energy_eV_per_atom": -0.44, "energy_above_hull_meV_per_atom": 66, "cohesive_energy_eV_per_atom": 4.3, "band_gap_eV": 0.0, "states_at_fermi_level_per_eV_per_atom": 0.47, "unenhanced_sommerfeld_coefficient_mJ_per_K2_per_mol_of_atoms": 1.1, "density_g_per_cm3": 9.25, "volume_Å3_per_atom": 14.6, "magnetic_order": "none", "dimensions_of_bonding": 3, "is_polar": false, "nearest_neighbours_Å": {"Pd–P": 2.39}, "neighbours": {"Pd1": "5 P (2 at 2.42, 1 at 2.50 and 2 at 3.03 Å) and 7 Pd at 2.84 to 3.06 Å", "Pd2": "4 P (1 at 2.39, 1 at 2.41 and 2 at 2.54 Å) and 7 Pd at 2.85 to 3.06 Å [PdP₄ tetrahedron, angles 88 to 122°]", "P": "9 Pd (7 at 2.39 to 2.54 and 2 at 3.03 Å)"}, "lowest_mixture_of_other_formulas": [{"formula": "Pd3P", "space_group": "Pnma", "share_of_atoms": 0.8, "formation_energy_eV_per_atom": -0.509, "structure_is_from": "the Materials Project"}, {"formula": "PdP2", "space_group": "C2/c", "share_of_atoms": 0.2, "formation_energy_eV_per_atom": -0.497, "structure_is_from": "the Materials Project"}], "energy_above_that_mixture_meV_per_atom": 66}, "structure": {"cell": {"a": 6.29, "b": 3.519, "c": 7.913}, "sites": [["Pd", "4c", 0.0112, 0.25, 0.1402], ["Pd", "4c", 0.13, 0.25, 0.5996], ["P", "4c", 0.25, 0.25, 0.8883]], "relaxed_in": "r²SCAN", "before_relaxation": {"source": "a calculated one from the Alexandria database", "space_group": "Pnma", "cell": {"a": 6.357, "b": 3.508, "c": 7.992}, "sites": [["Pd", "4c", 0.0116, 0.25, 0.1405], ["Pd", "4c", 0.1307, 0.25, 0.5982], ["P", "4c", 0.2509, 0.25, 0.8867]]}}, "notes_on_the_results": {"notes": ["Through its 5 P, Pd1 shares edges with 12 Pd, and corners with 16 Pd (Pd–P–Pd 125 to 145°). Through its 4 P, Pd2 shares edges with 8 Pd, and corners with 16 Pd (Pd–P–Pd 88 to 140°).", "Another structure of this formula, one built by analogy with a form of Pd₂As, in space group Cmc2_1, lies 1 meV per atom above the crystal, which counts as a tie, and has nearly the same volume.", "No lower state came from starting with parallel spins."]}, "run_times": {"relaxation_and_ground_state": ["The learned potential PET-MAD, first guess at the structure, which DFT may not use (12 atoms): 17 s on 4 vCPUs (Intel Xeon).", "r²SCAN single point, 4 runs (12 atoms): from 17 s (60 k-points, spin-polarised) to 26 s (168 k-points, spin-polarised, light settings) on 4 vCPUs (Intel Xeon), summing to 83 s.", "r²SCAN single point (12 atoms, 540 k-points): 18 s on 16 vCPUs (Intel Xeon).", "r²SCAN relaxation (12 atoms, 216 k-points, 8 steps): 13 s on 16 vCPUs (Intel Xeon).", "r²SCAN single point with band energies (12 atoms, 270 k-points, bands at 232 k-points): 12 s on 16 vCPUs (Intel Xeon).", "Together these used 18 vCPU-minutes."]}}